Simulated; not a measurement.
{"formula": "Tl2Fe2O7", "space_group": "R-3m", "property": "Mössbauer parameters", "of": {"nucleus": "57Fe"}, "method": {"name": "r²SCAN", "program": "dft", "known_error": ""}, "notes": ["The parameters are for atoms at rest. Velocities are for the γ ray of 14.41 keV. They are calculated without the U, on the structure and in the magnetic order that r²SCAN+U gave. The splitting has the sign of eQVzz, for the excited level's tabulated quadrupole moment Q of +160 mb (Stone, IAEA, INDC(NDS)-0833, 2021). A site's number counts its element's sites in the structure's order.", "The isomer shift is against α-iron, at room temperature, from the density at the nucleus by a straight line that is fitted to the measured shifts of 37 sites. It puts iron(III) oxides about 0.1 mm/s too high, and high-spin iron(II) salts as much too low. A negative field opposes the moment. The field isn't given as a value for a crystal with a gap, or with O, S, F, Cl or Br, since in high-spin iron(III) salts the functional gives only about 55% of the measured one, and in high-spin iron(II) salts the orbital and dipolar parts, which are left out, can cancel most of it.", "Spin–orbit coupling is left out, which can move the gradients at and beside Tl. In our tests it moved some heavy elements' by next to nothing, and Bi's in Bi₂Se₃ by over half.", "The gradients are those of the magnetic state, whose order, uneven filling of the orbitals or slight distortion can give a site a gradient or an asymmetry that the structure's symmetry forbids.", "The remaining notes are on the crystal's structure and ground state.", "r²SCAN+U can choose the wrong magnetic order, or give one to a crystal that really has none."], "caution": "Some of these results are doubtful; see the notes after them.", "values": {"sites": {"Fe1": {"isomer_shift_mm_per_s": 0.31, "quadrupole_splitting_mm_per_s": 0.44, "Vzz_1e21_V_per_m2": 2.63, "asymmetry": 0, "Vzz_axis": "along c", "contact_hyperfine_field_T": null, "spin_moment_in_atomic_sphere_μB": 3.73}, "Fe2": {"isomer_shift_mm_per_s": 0.01, "quadrupole_splitting_mm_per_s": 0.19, "Vzz_1e21_V_per_m2": 1.15, "asymmetry": 0.08, "Vzz_axis": "at 74° to its shortest bond (to O)", "contact_hyperfine_field_T": null, "spin_moment_in_atomic_sphere_μB": 3.1}}, "mean_isomer_shift_mm_per_s": 0.08}, "structure": {"cell": {"a": 7.06, "c": 17.52}, "sites": [["Tl", "3a", 0, 0, 0], ["Tl", "9d", 0.5, 0, 0.5], ["Fe", "3b", 0, 0, 0.5], ["Fe", "9e", 0.5, 0, 0], ["O", "6c", 0, 0, 0.1225], ["O", "18h", 0.1338, 0.8662, 0.6867], ["O", "18h", 0.1412, 0.8588, 0.4427]], "relaxed_in": "r²SCAN+U (U = 2.5 eV on Fe)", "starting_structure": "a guess, made by putting other elements into another crystal's structure, and relaxing or resizing it with learned potentials"}, "ground_state": {"method": "r²SCAN+U", "program": "dft", "energy_above_hull_meV_per_atom": 100, "magnetic_order": "ferromagnetic", "kind_of_order_is_decided_in_this_method": false}, "notes_on_the_results": {"notes": ["At Fe1 the calculation gives a contact hyperfine field of −20.5 T.", "At Fe2, a coarser mesh of k-points changes the quadrupole splitting by 0.03 mm/s.", "At Fe2 the calculation gives a contact hyperfine field of −14.0 T.", "By Löwdin's projections, Fe1's d orbitals hold 5.79 electrons, and dxy + dx²−y² − (dxz + dyz)/2 − dz² is +0.01, with z along the axis of Vzz; Fe2's d orbitals hold 5.83 electrons, and dxy + dx²−y² − (dxz + dyz)/2 − dz² is −0.02, with z along the axis of Vzz. These counts move charge from anions to cations, so they compare only between sites with like neighbours, and to about 0.03 electron. A positive imbalance makes Vzz more positive, but uneven p orbitals, which aren't counted, often outweigh it.", "The remaining notes are on the crystal's structure and ground state.", "The crystal's relaxation began in space group Fd-3m with 22 atoms in the primitive cell, and didn't keep that symmetry.", "The magnetic order is undecided, since the lowest states are too close to rank with confidence.", "The electrons with a U may settle in several states, and this is the lowest that a search found in this cell.", "The crystal comes out as a metal with its U, which suits insulators: a U favours moments, and an order of charges or orbitals that would open a gap can be missed."]}, "run_times": {"this_property": ["r²SCAN single point, 3 runs (44 atoms, spin-polarised): from 24 s (25 k-points) to 98 s (196 k-points) on 16 vCPUs (AMD EPYC), summing to 3.2 min.", "r²SCAN single point with electric field gradients, 2 runs (44 atoms, spin-polarised): 36 s (108 k-points) and 1.9 min (242 k-points) on 16 vCPUs (AMD EPYC).", "Together these used 92 vCPU-minutes."]}}